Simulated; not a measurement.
{"formula": "La2Ir3AuGe4", "space_group": "P-4m2", "property": "Mössbauer parameters", "of": {"nucleus": "197Au"}, "method": {"name": "r²SCAN", "program": "dft", "known_error": "Those of linear gold(I) were 11 to 38% too small, and those of square-planar gold(III) up to 1.9 mm/s off, most of all where the measured one is near zero."}, "notes": ["Spin–orbit coupling is left out, which can move the gradients at and beside Ir and Au. In our tests it moved some heavy elements' by next to nothing, and Bi's in Bi₂Se₃ by over half."], "values": {"sites": {"Au": {"isomer_shift_mm_per_s": null, "quadrupole_splitting_mm_per_s": 1.14, "Vzz_1e21_V_per_m2": 10.7, "asymmetry": 0, "Vzz_axis": "along c"}}}, "structure": {"cell": {"a": 4.368, "c": 10.111}, "sites": [["La", "2g", 0, 0.5, 0.2603], ["Ir", "1a", 0, 0, 0], ["Ir", "2g", 0, 0.5, 0.6216], ["Au", "1b", 0.5, 0.5, 0], ["Ge", "1c", 0.5, 0.5, 0.5], ["Ge", "1d", 0, 0, 0.5], ["Ge", "2g", 0, 0.5, 0.8625]], "relaxed_in": "r²SCAN", "starting_structure": "a calculated one from the Alexandria database"}, "ground_state": {"method": "r²SCAN", "program": "dft", "energy_above_hull_meV_per_atom": 64, "magnetic_order": "none"}, "notes_on_the_results": {"notes": ["The parameters are for atoms at rest. Velocities are for the γ ray of 77.3 keV. The splitting has the sign of eQVzz, for the ground level's tabulated quadrupole moment Q of +547 mb (Stone, IAEA, INDC(NDS)-0833, 2021).", "At Au the isomer shift comes out as +1.97 mm/s.", "By Löwdin's projections in the DFT code, Au's d orbitals hold 9.56 electrons, and dxy + dx²−y² − (dxz + dyz)/2 − dz² is +0.02, with z along the axis of Vzz. These counts move charge from anions to cations, so they compare only between sites with like neighbours, and to about 0.03 electron. A positive imbalance makes Vzz more positive, but uneven p orbitals, which aren't counted, often outweigh it.", "The isomer shift is against a source in Pt, from the density at the nucleus by a straight line that is fitted to the measured shifts of 12 sites. It misses those by nearly a fifth of their range, so the shift isn't given as a value."]}, "run_times": {"this_property": ["r²SCAN single point with electric field gradients (10 atoms, 2,028 k-points): 2.3 min on 4 vCPUs (Intel Xeon).", "r²SCAN single point with electric field gradients on a coarser k-mesh as a check (10 atoms, 968 k-points): 4.2 min on 4 vCPUs (Intel Xeon).", "r²SCAN single point (10 atoms, 486 k-points): 52 s on 4 vCPUs (AMD EPYC).", "Together these used 29 vCPU-minutes."]}}